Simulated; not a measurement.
{"formula": "K(HF)2(AsF6)", "space_group": "C2/m", "property": "spin–orbit splittings at the band edges", "method": {"name": "r²SCAN with spin–orbit coupling", "program": "dft", "known_error": "In our tests on 11 semiconductors with no atom heavier than tellurium, r²SCAN's split-off energies were typically 5% under the measured ones (in Carrier and Wei, arXiv:cond-mat/0403409), while its gaps are usually too narrow, and its spin splittings have had only one test against measurement (Sakano et al., arXiv:1205.3005)."}, "notes": ["The bands, and so the gap, were made self-consistent with spin–orbit coupling, with no atom moved.", "The crystal has an inversion, which with time reversal keeps every level twofold, so no band's spins are split.", "Coordinates of k are in the reciprocal axes of the conventional cell.", "The remaining notes are on the crystal's structure and ground state.", "The gap of a halide in r²SCAN is typically 25 to 35% too narrow, by our tests."], "structure": {"cell": {"a": 8.452, "b": 5.325, "c": 7.423, "beta": 100.46}, "sites": [["K", "2a", 0, 0, 0], ["As", "2c", 0, 0, 0.5], ["H", "4i", 0.2975, 0, 0.7681], ["F", "4i", 0.2103, 0, 0.5473], ["F", "4i", 0.315, 0, 0.8978], ["F", "8j", 0.0012, 0.2278, 0.333]], "relaxed_in": "r²SCAN", "starting_structure": "a calculated one from the Alexandria database"}, "values": {"r²SCAN_gap_without_the_coupling_eV": 6.71, "r²SCAN_gap_with_the_coupling_eV": 6.71, "valence_top_at": "zone-boundary point k = (1, 0, −0.5)", "conduction_bottom_at": "Γ", "valence_spin_splitting_meV": 0, "valence_spin_splitting_coefficient_α_eV_Å": 0, "conduction_spin_splitting_meV": 0, "conduction_spin_splitting_coefficient_α_eV_Å": 0}, "ground_state": {"method": "r²SCAN", "program": "dft", "energy_above_hull_meV_per_atom": 31, "magnetic_order": "none"}, "notes_on_the_results": {"notes": ["Without the coupling, the valence edge at the zone-boundary point k = (1, 0, −0.5) has three levels within 238 meV. With it, the second pair of levels there lies 172 meV lower than the first, and the third 241 meV lower. The closest fit to one threefold level has a split-off energy of 35 meV. That doesn't count as a value, since unrelated levels can fit so small an energy by chance.", "Without the coupling, the conduction edge isn't a threefold level that lies clear of the other bands, so it gets no split-off energy.", "The remaining notes are on the crystal's structure and ground state.", "The crystal's relaxation began in space group P-1 with 12 atoms in the primitive cell, and ended within 0.03 Å of the higher symmetry of space group C2/m."]}, "run_times": {"this_property": ["r²SCAN+SOC single point with band energies (12 atoms, 75 k-points, with a search for the band edges over many further k-points): 11 s on 16 vCPUs (Intel Xeon)."]}}